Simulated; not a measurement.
{"material": "amorphous SiO₂/largely crystalline HfO₂ with an oxide layer of 75% Dy and 25% Al", "family": "dipole layers between amorphous silica and largely crystalline hafnia", "design": {"dopant": "Dy", "codopant": "Al", "share": 25}, "added_cations_1e14_per_cm2": {"Al": 1.81, "Dy": 5.44}, "method": "Learned potentials made this structure. NEP89 quenched the two films, and PET-MAD relaxed them, and then, with every mass set to 25 u, melted the middle of the stack at 5000 K, held it at 3200 K for 4.5 ps, cooled it to 1400 K in 9 ps and then to 100 K, and relaxed it. r²SCAN in our DFT code at 500 eV (PAW, Γ point, dipole correction) then relaxed it for up to 12 steps, towards 0.12 eV/Å. Atoms tagged 0 stayed where the potentials put them, and those tagged 2 moved as one body. The undoped stacks' and crystalline oxides' values were calculated beforehand in our DFT code, with the same PAW files. A threshold shift is the vacuum step of a blank, which is the same stack with a layer of HfO₂, less this stack's. The learned potential is poor for open 4f shells, so it melted Y in place of Dy, and only the DFT relaxation tells the two apart. There Dy is trivalent, with its 4f electrons held in the core, so their levels are left out of the gap.", "check_against_measurements": "This method missed its check: for six elements, differences between mean shifts were 0.32 V off, where 0.25 was allowed and predicting no change gives 0.44. That supports a large change's direction, and not its size. The other quantities are unchecked. Measured with Al alone, in other stacks: +40 mV for each 10¹⁴/cm² (Suarez-Segovia et al., IEEE Electron Device Letters), and +0.12 V for 0.56 nm of its oxide (Zheng et al., IEEE Transactions on Electron Devices, 2022). Measured with Dy alone, in other stacks: about −0.25 V from a 1 nm cap, of which an unknown share reached the interface (Van Elshocht et al., Journal of Vacuum Science and Technology B 27, 209, 2009).", "limits": "There is no silicon channel, gate metal or fixed charge, and the layer was put at the interface by hand. The potentials have no explicit long-range electrostatics. PET-MAD's energies favour large dipoles more than r²SCAN's do, so it probably exaggerates differences between layers. The slab's free faces can set its gap. The melt's height is fixed by an assumed volume for each oxide, which the added thickness mostly repeats.", "note": "This is one small glass. Its step scatters from glass to glass by 0.6 to 1.2 V, depending on the layer, so only the mean of many is a prediction. A state's shares are as our DFT code divides it among the atoms, and another division would give other shares.", "caution": "Some of these results are doubtful; see the notes after them.", "zero_of_the_shifts": "The blank only adds HfO₂ to HfO₂, which should shift nothing, yet its vacuum step lies 0.26 ± 0.05 V from that of the stack with no layer, for an unknown cause. So the zero of these shifts is unsure by about that much, and those from the blank were mostly more negative than the measured ones.", "threshold_shift_of_all_cells_V": {"mean": -0.287, "standard_error": 0.082, "cells": 128, "mean_from_the_stack_with_no_layer": -0.023}, "r2SCAN": {"vacuum_step_hafnia_less_silica_eV": -1.479, "slab_gap_eV": 4.017, "highest_filled_state_shares": {"O": 0.95, "Si": 0.01, "Hf": 0.01, "Dy": 0.03, "Al": 0.0}, "lowest_empty_state_shares": {"O": 0.44, "Si": 0.0, "Hf": 0.56, "Dy": 0.0, "Al": 0.0}, "threshold_shift_V": 0.308, "largest_force_left_eV_per_angstrom": 0.103, "dopants": {"Al": {"effective_coordination_number": 3.96, "oxygen_bond_angstrom": 1.774, "share_of_its_oxygens_on_Si": 0.38, "share_of_its_oxygens_on_Hf": 0.75}, "Dy": {"effective_coordination_number": 4.91, "oxygen_bond_angstrom": 2.241, "share_of_its_oxygens_on_Si": 0.5, "share_of_its_oxygens_on_Hf": 0.5}}, "Si_O_Si_bridges": 42, "oxygens_on_one_Si": 12, "O_O_bonds": 0}, "structure_from_the_learned_potentials": {"cell_angstrom": [10.5, 10.5, 29.0], "elements": "O O O O O Si Si O O O O O O O Si O O Si O O O Si Si Si Si O O Si O O O Si O Si O O O O O O O Si O O O Si O Si O O Si Si O O Si O Si O O Si Si O O O Si O Si O O Si O Si Hf Hf Hf Hf Hf O O O O Hf O O Hf O Hf Hf Hf O O O O Hf O Hf O O O O O O O O O O O O O O O Hf Hf O Hf O Hf O O O Hf O Hf O O O O Hf O Hf O Hf Hf Hf O O O O O O O O O Hf O Dy O O O Al O O Dy O Dy Dy O O Dy O O Al O Dy", "tags": "11101111001111100001111010001011000001101101100001000001001011000110000121212121212221212211122211122221221121121221221211112211111121221221221111111111111111111111", "positions_angstrom": [[2.632, 9.966, 10.414], [2.333, 7.422, 10.422], [2.377, 4.84, 9.994], [6.349, 4.383, 5.744], [6.84, 8.966, 9.26], [3.628, 8.552, 15.832], [2.996, 6.025, 10.986], [4.614, 6.351, 10.922], [3.03, 7.819, 6.096], [0.044, 4.913, 8.474], [10.498, 0.384, 9.836], [7.624, 2.825, 12.18], [7.045, 7.628, 11.474], [10.416, 6.938, 13.556], [3.217, 0.892, 10.913], [4.617, 9.996, 6.264], [5.6, 1.878, 5.75], [1.66, 4.864, 8.531], [2.139, 3.711, 7.498], [5.402, 6.648, 18.206], [8.06, 5.713, 14.011], [9.643, 5.559, 13.567], [2.468, 8.715, 9.43], [7.954, 4.515, 6.008], [6.214, 6.37, 10.757], [3.749, 8.804, 8.445], [10.024, 2.492, 7.43], [2.183, 3.877, 5.877], [5.955, 2.85, 10.207], [4.959, 3.397, 7.823], [9.938, 1.933, 11.963], [9.074, 3.247, 11.492], [3.728, 3.622, 5.448], [8.817, 10.15, 6.144], [9.662, 0.844, 5.412], [1.021, 2.878, 5.282], [1.15, 9.013, 8.443], [5.014, 3.627, 12.663], [6.513, 6.372, 9.183], [2.187, 6.271, 7.935], [1.826, 1.571, 11.522], [6.218, 3.554, 11.639], [5.723, 0.973, 8.223], [9.274, 8.621, 9.955], [0.372, 9.982, 12.365], [6.803, 7.678, 8.295], [1.872, 5.429, 5.469], [10.202, 9.527, 8.927], [5.679, 7.827, 7.126], [3.678, 1.792, 9.643], [5.149, 3.364, 6.196], [10.038, 2.383, 5.802], [9.385, 9.998, 7.645], [8.171, 4.303, 7.624], [5.798, 0.552, 6.641], [6.841, 5.037, 11.384], [9.48, 3.697, 8.372], [8.848, 3.365, 5.262], [7.681, 10.201, 11.523], [4.233, 8.568, 6.931], [7.773, 8.924, 10.609], [9.076, 3.294, 9.889], [7.244, 10.468, 6.261], [8.555, 5.945, 5.492], [9.135, 7.288, 6.211], [2.822, 5.484, 12.494], [5.081, 2.259, 8.987], [8.223, 7.359, 7.57], [0.26, 7.228, 6.388], [1.817, 6.752, 6.424], [8.934, 8.699, 5.409], [0.43, 0.696, 11.356], [0.942, 1.329, 23.302], [7.426, 6.989, 18.222], [3.537, 3.079, 22.217], [2.612, 4.947, 19.484], [8.785, 6.579, 22.194], [6.38, 1.246, 18.831], [2.42, 4.828, 21.921], [6.454, 8.772, 19.017], [7.665, 4.83, 21.909], [8.152, 4.704, 15.894], [4.907, 3.083, 23.69], [7.35, 10.073, 23.727], [6.202, 1.328, 23.313], [7.81, 0.304, 16.737], [3.538, 6.581, 22.214], [9.796, 4.866, 19.5], [8.783, 10.079, 22.193], [2.094, 3.077, 23.738], [2.592, 1.839, 14.605], [9.889, 0.985, 14.406], [3.936, 10.09, 19.994], [6.202, 4.829, 23.31], [10.152, 3.079, 23.669], [0.946, 4.826, 23.304], [3.482, 6.689, 20.08], [1.236, 9.274, 19.209], [6.232, 4.019, 16.401], [4.947, 1.335, 21.732], [4.947, 8.329, 21.73], [7.351, 6.579, 23.725], [2.092, 6.579, 23.731], [8.396, 9.119, 14.22], [7.666, 8.328, 21.906], [10.194, 1.332, 21.712], [9.19, 3.051, 20.112], [9.046, 9.866, 20.18], [10.195, 8.333, 21.714], [7.12, 6.614, 16.273], [3.39, 7.018, 16.157], [6.203, 8.326, 23.309], [9.802, 1.143, 16.404], [7.35, 3.08, 23.727], [0.946, 8.33, 23.301], [4.481, 1.75, 17.269], [3.535, 10.082, 22.213], [4.906, 10.082, 23.685], [8.878, 8.41, 18.066], [2.091, 10.08, 23.734], [4.367, 1.422, 19.303], [8.686, 6.569, 20.022], [7.803, 10.296, 18.67], [8.331, 2.716, 16.122], [10.153, 6.58, 23.668], [4.906, 6.581, 23.69], [9.62, 1.083, 18.454], [4.502, 8.236, 19.265], [5.086, 8.959, 15.196], [4.747, 5.573, 16.303], [8.719, 5.237, 17.799], [0.361, 1.773, 19.728], [8.783, 3.08, 22.194], [10.235, 8.181, 19.612], [2.419, 1.331, 21.919], [10.194, 4.827, 21.716], [0.994, 3.644, 19.226], [2.421, 8.333, 21.92], [4.945, 4.834, 21.731], [0.814, 6.249, 19.392], [10.15, 10.085, 23.667], [7.666, 1.328, 21.916], [2.579, 9.256, 14.815], [6.447, 1.911, 16.54], [4.314, 0.654, 12.035], [4.097, 0.421, 14.111], [0.639, 10.092, 16.533], [3.568, 4.313, 15.155], [3.37, 4.706, 17.742], [1.871, 10.066, 17.808], [5.217, 6.048, 14.307], [9.772, 4.527, 12.227], [7.938, 0.581, 13.436], [6.11, 1.257, 14.714], [6.824, 7.617, 14.292], [0.741, 2.67, 13.972], [2.141, 1.218, 18.533], [3.579, 3.137, 20.069], [0.213, 9.021, 14.249], [0.588, 2.614, 16.257], [10.043, 4.518, 14.784], [4.116, 4.874, 13.556], [3.452, 9.191, 17.445], [2.689, 2.853, 16.589]]}, "structure_after_r2SCAN": {"cell_angstrom": [10.5, 10.5, 29.0], "elements": "O O O O O Si Si O O O O O O O Si O O Si O O O Si Si Si Si O O Si O O O Si O Si O O O O O O O Si O O O Si O Si O O Si Si O O Si O Si O O Si Si O O O Si O Si O O Si O Si Hf Hf Hf Hf Hf O O O O Hf O O Hf O Hf Hf Hf O O O O Hf O Hf O O O O O O O O O O O O O O O Hf Hf O Hf O Hf O O O Hf O Hf O O O O Hf O Hf O Hf Hf Hf O O O O O O O O O Hf O Dy O O O Al O O Dy O Dy Dy O O Dy O O Al O Dy", "tags": "11101111001111100001111010001011000001101101100001000001001011000110000121212121212221212211122211122221221121121221221211112211111121221221221111111111111111111111", "positions_angstrom": [[2.605, 9.989, 10.377], [2.35, 7.427, 10.414], [2.374, 4.832, 9.989], [6.349, 4.383, 5.744], [6.838, 8.96, 9.264], [3.773, 8.455, 15.654], [3.004, 6.023, 10.961], [4.623, 6.33, 10.882], [3.03, 7.819, 6.096], [0.044, 4.913, 8.474], [10.497, 0.416, 9.774], [7.659, 2.812, 12.161], [7.056, 7.596, 11.452], [10.554, 6.874, 13.385], [3.221, 0.899, 10.868], [4.617, 9.996, 6.264], [5.6, 1.878, 5.75], [1.66, 4.864, 8.531], [2.139, 3.711, 7.498], [5.539, 6.502, 18.056], [8.206, 5.65, 13.862], [9.786, 5.5, 13.422], [2.465, 8.717, 9.418], [7.954, 4.515, 6.008], [6.219, 6.342, 10.725], [3.749, 8.804, 8.445], [10.024, 2.492, 7.43], [2.183, 3.877, 5.877], [6.003, 2.797, 10.167], [4.959, 3.397, 7.823], [9.932, 1.854, 11.934], [9.102, 3.179, 11.448], [3.728, 3.622, 5.448], [8.817, 10.15, 6.144], [9.662, 0.844, 5.412], [1.021, 2.878, 5.282], [1.15, 9.013, 8.443], [5.02, 3.559, 12.568], [6.518, 6.358, 9.157], [2.187, 6.271, 7.935], [1.831, 1.565, 11.514], [6.256, 3.514, 11.587], [5.723, 0.973, 8.223], [9.283, 8.618, 9.954], [0.425, 9.878, 12.207], [6.803, 7.678, 8.295], [1.872, 5.429, 5.469], [10.202, 9.527, 8.927], [5.679, 7.827, 7.126], [3.653, 1.828, 9.611], [5.149, 3.364, 6.196], [10.038, 2.383, 5.802], [9.385, 9.998, 7.645], [8.171, 4.303, 7.624], [5.798, 0.552, 6.641], [6.853, 5.006, 11.331], [9.48, 3.697, 8.372], [8.848, 3.365, 5.262], [7.677, 10.178, 11.52], [4.233, 8.568, 6.931], [7.782, 8.909, 10.602], [9.069, 3.214, 9.852], [7.244, 10.468, 6.261], [8.555, 5.945, 5.492], [9.135, 7.288, 6.211], [2.842, 5.481, 12.467], [5.076, 2.256, 8.972], [8.223, 7.359, 7.57], [0.26, 7.228, 6.388], [1.817, 6.752, 6.424], [8.934, 8.699, 5.409], [0.451, 0.66, 11.295], [1.069, 1.189, 23.068], [7.545, 6.859, 18.029], [3.663, 2.939, 21.983], [2.719, 4.831, 19.296], [8.912, 6.439, 21.96], [6.49, 1.094, 18.601], [2.547, 4.688, 21.688], [6.561, 8.655, 18.773], [7.792, 4.69, 21.676], [8.266, 4.582, 15.691], [5.034, 2.943, 23.457], [7.476, 9.933, 23.493], [6.328, 1.188, 23.08], [7.954, 0.218, 16.522], [3.664, 6.441, 21.981], [9.922, 4.73, 19.265], [8.91, 9.939, 21.959], [2.221, 2.937, 23.504], [2.698, 1.774, 14.496], [10.099, 0.839, 14.259], [4.043, 9.954, 19.791], [6.329, 4.689, 23.077], [10.278, 2.939, 23.435], [1.073, 4.686, 23.07], [3.596, 6.567, 19.859], [1.38, 9.075, 18.968], [6.361, 3.9, 16.265], [5.074, 1.195, 21.498], [5.074, 8.189, 21.496], [7.477, 6.439, 23.491], [2.219, 6.439, 23.497], [8.537, 9.023, 14.096], [7.793, 8.188, 21.672], [10.321, 1.192, 21.478], [9.313, 2.922, 19.881], [9.162, 9.721, 19.95], [10.321, 8.193, 21.48], [7.202, 6.482, 16.092], [3.536, 6.93, 16.016], [6.33, 8.187, 23.075], [9.94, 1.051, 16.231], [7.477, 2.94, 23.493], [1.073, 8.19, 23.068], [4.57, 1.637, 17.073], [3.662, 9.942, 21.98], [5.033, 9.942, 23.452], [8.99, 8.277, 17.836], [2.218, 9.94, 23.501], [4.477, 1.282, 19.093], [8.801, 6.429, 19.796], [7.926, 10.152, 18.434], [8.431, 2.577, 15.768], [10.28, 6.44, 23.434], [5.033, 6.441, 23.456], [9.756, 0.941, 18.272], [4.615, 8.116, 19.052], [5.233, 8.845, 15.024], [4.894, 5.478, 16.161], [8.84, 5.096, 17.578], [0.495, 1.657, 19.522], [8.91, 2.94, 21.96], [10.351, 8.039, 19.379], [2.545, 1.191, 21.685], [10.321, 4.687, 21.482], [1.118, 3.515, 18.976], [2.548, 8.193, 21.687], [5.071, 4.694, 21.497], [0.922, 6.121, 19.188], [10.277, 9.945, 23.434], [7.792, 1.188, 21.682], [2.724, 9.177, 14.653], [6.553, 1.813, 16.389], [4.358, 0.628, 11.933], [4.195, 0.359, 14.0], [0.751, 9.978, 16.349], [3.65, 4.247, 15.038], [3.522, 4.617, 17.587], [1.992, 9.932, 17.6], [5.334, 5.948, 14.164], [9.87, 4.456, 12.096], [8.064, 0.519, 13.432], [6.186, 1.146, 14.589], [6.942, 7.544, 14.122], [0.865, 2.604, 13.829], [2.243, 1.068, 18.35], [3.687, 2.991, 19.843], [0.339, 8.95, 14.111], [0.681, 2.546, 16.109], [10.197, 4.46, 14.63], [4.164, 4.828, 13.452], [3.604, 9.114, 17.252], [2.79, 2.785, 16.458]]}, "notes_on_the_results": {"known_limit": "Where our DFT code holds a lanthanide's 4f shell in the core, it uses pslibrary's PAW files with an added f projector. That projector was set by agreement with VASP, so a repeat in VASP isn't wholly independent. "}, "run_times": ["melt and quench of 2 cells with the learned potential PET-MAD, 64 runs (164 atoms): 2,226 to 5,604 s each on 4 vCPUs (AMD EPYC, Intel Xeon).", "r²SCAN relaxation in our DFT code, 128 runs (164 atoms): 126 to 999 s each on 16 vCPUs (AMD EPYC, Intel Xeon).", "HSE06 single point in our DFT code, 4 runs (164 atoms): 630 to 1,630 s each on 16 vCPUs (AMD EPYC, Intel Xeon)."]}